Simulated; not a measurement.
{"formula": "PtScTaO6", "space_group": "P4_2nm", "property": "infrared spectrum", "method": {"name": "r²SCAN, from the harmonic vibrations at Γ and the Born charges", "program": "dft", "known_error": "In our tests of r²SCAN on 200 measured infrared and Raman lines of 41 crystals, half of the frequencies were within 1.6% and nine in ten within 7%, soft ones worst, but no intensity was compared with a measurement."}, "notes": ["By symmetry, the optical modes are 3B1 + 9B2, seen in Raman spectra alone; 8A1 + 14E, seen in both Raman and infrared spectra; and 3A2, seen in neither.", "Only a few kinds of bond are examined in naming a mode's motion, so it may also stretch others.", "The lines are at their harmonic, transverse frequencies. Stability away from Γ wasn't calculated. Intensities are areas, averaged over directions and for a mole of the formula as it's written. A relative one has the largest as 100, and is null where symmetry forbids the line. Brackets give the direction of the field that is absorbed. Only the main shares of the kinetic energy are given.", "The values leave out spin–orbit coupling.", "The remaining notes are on the crystal's structure and ground state.", "In our tests on compounds of Rh, Ir, Pd, Pt or Au with oxygen or a halogen, the gap in r²SCAN was typically 30 to 50% narrower than HSE06's, which may itself be too wide."], "caution": "Some of these results are doubtful; see the notes after them.", "values": {"infrared_active_lines": 22, "strongest_line_cm-1": 560, "its_intensity_km_per_mol": 2670, "total_intensity_km_per_mol": 11133, "highest_polar_longitudinal_frequency_cm-1": 815, "lines": [{"frequency_cm-1": 80, "symmetry": "E (⊥ c)", "relative_intensity": 0, "raman_active": true, "kinetic_energy": "Ta 71%"}, {"frequency_cm-1": 126, "symmetry": "B1", "relative_intensity": null, "raman_active": true, "kinetic_energy": "O 100%"}, {"frequency_cm-1": 136, "symmetry": "E (⊥ c)", "relative_intensity": 0, "raman_active": true, "kinetic_energy": "Pt 59%, Sc 28%"}, {"frequency_cm-1": 148, "symmetry": "B2", "relative_intensity": null, "raman_active": true, "kinetic_energy": "Ta 53%, Pt 30%"}, {"frequency_cm-1": 186, "symmetry": "E (⊥ c)", "relative_intensity": 20, "raman_active": true, "kinetic_energy": "Ta 54%, Pt 35%"}, {"frequency_cm-1": 187, "symmetry": "A2", "relative_intensity": null, "raman_active": false, "kinetic_energy": "O 100%"}, {"frequency_cm-1": 200, "symmetry": "B2", "relative_intensity": null, "raman_active": true, "kinetic_energy": "Pt 57%, Ta 33%"}, {"frequency_cm-1": 219, "symmetry": "E (⊥ c)", "relative_intensity": 4, "raman_active": true, "kinetic_energy": "O 54%, Sc 36%"}, {"frequency_cm-1": 227, "symmetry": "A1 (∥ c)", "relative_intensity": 17, "raman_active": true, "kinetic_energy": "Ta 54%, Pt 38%"}, {"frequency_cm-1": 261, "symmetry": "E (⊥ c)", "relative_intensity": 0, "raman_active": true, "kinetic_energy": "O 53%, Sc 32%"}, {"frequency_cm-1": 277, "symmetry": "A2", "relative_intensity": null, "raman_active": false, "kinetic_energy": "O 100%"}, {"frequency_cm-1": 281, "symmetry": "E (⊥ c)", "relative_intensity": 6, "raman_active": true, "kinetic_energy": "Sc 67%"}, {"frequency_cm-1": 312, "symmetry": "B1", "relative_intensity": null, "raman_active": true, "kinetic_energy": "O 100%"}, {"frequency_cm-1": 313, "symmetry": "B2", "relative_intensity": null, "raman_active": true, "kinetic_energy": "Sc 72%, O 18%"}, {"frequency_cm-1": 315, "symmetry": "E (⊥ c)", "relative_intensity": 11, "raman_active": true, "kinetic_energy": "O 81%"}, {"frequency_cm-1": 322, "symmetry": "E (⊥ c)", "relative_intensity": 31, "raman_active": true, "kinetic_energy": "O 90%"}, {"frequency_cm-1": 324, "symmetry": "A1 (∥ c)", "relative_intensity": 6, "raman_active": true, "kinetic_energy": "Sc 83%"}, {"frequency_cm-1": 376, "symmetry": "B1", "relative_intensity": null, "raman_active": true, "kinetic_energy": "O 100%"}, {"frequency_cm-1": 384, "symmetry": "E (⊥ c)", "relative_intensity": 1, "raman_active": true, "kinetic_energy": "O 90%"}, {"frequency_cm-1": 386, "symmetry": "A2", "relative_intensity": null, "raman_active": false, "kinetic_energy": "O 100%"}, {"frequency_cm-1": 412, "symmetry": "A1 (∥ c)", "relative_intensity": 98, "raman_active": true, "kinetic_energy": "O 80%, Pt 16%"}, {"frequency_cm-1": 450, "symmetry": "B2", "relative_intensity": null, "raman_active": true, "kinetic_energy": "O 96%"}, {"frequency_cm-1": 459, "symmetry": "E (⊥ c)", "relative_intensity": 23, "raman_active": true, "kinetic_energy": "O 96%", "motion": "stretches Ta–O"}, {"frequency_cm-1": 498, "symmetry": "E (⊥ c)", "relative_intensity": 7, "raman_active": true, "kinetic_energy": "O 95%"}, {"frequency_cm-1": 531, "symmetry": "A1 (∥ c)", "relative_intensity": 8, "raman_active": true, "kinetic_energy": "O 96%"}, {"frequency_cm-1": 551, "symmetry": "A1 (∥ c)", "relative_intensity": 16, "raman_active": true, "kinetic_energy": "O 96%", "motion": "stretches Ta–O and Pt–O"}, {"frequency_cm-1": 558, "symmetry": "B2", "relative_intensity": null, "raman_active": true, "kinetic_energy": "O 93%"}, {"frequency_cm-1": 560, "symmetry": "E (⊥ c)", "relative_intensity": 100, "raman_active": true, "kinetic_energy": "O 92%", "motion": "stretches Pt–O"}, {"frequency_cm-1": 604, "symmetry": "E (⊥ c)", "relative_intensity": 63, "raman_active": true, "kinetic_energy": "O 96%", "motion": "stretches Pt–O and Ta–O"}, {"frequency_cm-1": 629, "symmetry": "E (⊥ c)", "relative_intensity": 1, "raman_active": true, "kinetic_energy": "O 98%", "motion": "stretches Pt–O and Ta–O"}, {"frequency_cm-1": 657, "symmetry": "A1 (∥ c)", "relative_intensity": 1, "raman_active": true, "kinetic_energy": "O 100%", "motion": "stretches Pt–O"}, {"frequency_cm-1": 659, "symmetry": "B2", "relative_intensity": null, "raman_active": true, "kinetic_energy": "O 90%", "motion": "stretches Pt–O"}, {"frequency_cm-1": 667, "symmetry": "B2", "relative_intensity": null, "raman_active": true, "kinetic_energy": "O 94%", "motion": "stretches Pt–O and Ta–O"}, {"frequency_cm-1": 718, "symmetry": "A1 (∥ c)", "relative_intensity": 0, "raman_active": true, "kinetic_energy": "O 99%", "motion": "stretches Ta–O and Pt–O"}, {"frequency_cm-1": 733, "symmetry": "B2", "relative_intensity": null, "raman_active": true, "kinetic_energy": "O 94%", "motion": "stretches Ta–O"}, {"frequency_cm-1": 812, "symmetry": "A1 (∥ c)", "relative_intensity": 1, "raman_active": true, "kinetic_energy": "O 100%", "motion": "stretches Ta–O and Pt–O"}, {"frequency_cm-1": 823, "symmetry": "B2", "relative_intensity": null, "raman_active": true, "kinetic_energy": "O 99%", "motion": "stretches Ta–O and Pt–O"}]}, "structure": {"cell": {"a": 4.707, "c": 9.396}, "sites": [["Pt", "2a", 0, 0, 0], ["Sc", "2a", 0, 0, 0.3295], ["Ta", "2a", 0, 0, 0.6619], ["O", "4c", 0.1857, 0.1857, 0.8305], ["O", "4c", 0.1994, 0.1994, 0.1618], ["O", "4c", 0.1997, 0.1997, 0.5096]], "relaxed_in": "r²SCAN", "starting_structure": "a calculated one from the Alexandria database"}, "ground_state": {"method": "r²SCAN", "program": "dft", "energy_above_hull_meV_per_atom": 53, "magnetic_order": "none"}, "notes_on_the_results": {"notes": ["The second strongest line, at 412 cm⁻¹, is 98% as strong as the strongest, so a small error could make them change places.", "The Born charges, as means over directions and each element's atoms, are 3.42 for Pt, 4.50 for Sc, 7.20 for Ta and −2.52 for O. A line's dipole needn't follow from the mean Born charges, since their principal values run from 2.40 to 4.13 for Pt, from 3.49 to 5.02 for Sc and from −4.32 to −0.97 for O."]}, "run_times": {"this_property": ["r²SCAN DFPT Γ-point phonons, permittivity and Born charges with their ground state (18 atoms, 64 k-points, further k-points of its own for the field's response): 74 s on 16 vCPUs (Intel Xeon)."]}}